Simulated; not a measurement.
{"formula": "HfNbS4", "space_group": "C2/m", "property": "plasma frequency and Fermi velocity", "method": {"name": "r²SCAN+rVV10", "program": "The DFT code and BoltzTraP2 26.3.1", "known_error": "In our tests on 28 metals, its plasma frequencies missed the measured ones by 13% in the median and were mostly too high, most of all in the magnets Fe and FeSn, at 1.7 and 2.6 times the measured."}, "notes": ["BoltzTraP2 interpolated the bands from 463 irreducible k-points. The sums over the Fermi surface are at 300 K, without spin–orbit coupling. The plasma frequency is Drude's, unscreened. All electrons are taken to have one mean free path λ, which isn't calculated. Correlations that make electrons heavier are left out."], "values": {"plasma_frequency_eV": 3.27, "rms_fermi_velocity_1e5_m_per_s": 4.66, "resistivity_times_mean_free_path_1e-16_ohm_m2": 22.2, "lowest_plasma_frequency_eV": 1.12, "highest_plasma_frequency_eV": 4.21, "resistivity_times_mean_free_path_along_best_axis_1e-16_ohm_m2": 14.0, "resistivity_times_mean_free_path_along_worst_axis_1e-16_ohm_m2": 178}, "structure": {"cell": {"a": 13.28, "b": 3.484, "c": 6.078, "beta": 117.53}, "sites": [["Hf", "2a", 0, 0, 0], ["Nb", "2d", 0, 0.5, 0.5], ["S", "4i", 0.1261, 0, 0.4646], ["S", "4i", 0.3733, 0, 0.0456]], "relaxed_in": "r²SCAN+rVV10", "starting_structure": "a calculated one from the Alexandria database"}, "ground_state": {"method": "r²SCAN+rVV10", "program": "dft", "energy_above_hull_meV_per_atom": 65, "magnetic_order": "none"}, "notes_on_the_results": {"notes": ["The plasma frequency is 4.21 eV along b, 3.61 along c and 1.12 normal to the bc plane, with a root mean square of 3.27. On their own k-mesh, these sums have 0.39 states per eV and atom at the Fermi level.", "The resistivity times λ is 14.0 × 10⁻¹⁶ Ω m² along b, 17.2 along c and 178 normal to the bc plane, with a harmonic mean of 22.2."]}, "run_times": {"this_property": ["r²SCAN+rVV10 single point with band energies, 3 runs (6 atoms, 384 k-points): from 8 s (bands at 176 k-points) to 10 s (bands at 320 k-points) on 16 vCPUs (AMD EPYC), summing to 26 s.", "BoltzTraP2, band interpolation and Boltzmann transport, 2 runs (6 atoms, 2 bands): 3 s (176 irreducible k-points) and 3 s (463 irreducible k-points) on 4 vCPUs (Intel Xeon).", "Together these used 7.3 vCPU-minutes."]}}